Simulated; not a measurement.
{"formula": "K8O3Br2", "space_group": "C2/m", "property": "Bader charges", "method": {"name": "r²SCAN+rVV10, with Bader's analysis of the density", "program": "our DFT code", "known_error": "In our tests on over 100 crystals, our DFT code's and VASP's mean charges of an element differed by 0.01 e in the median, and by about 0.3 e at most, in perchlorates, where our DFT code's match a calculation with all the electrons."}, "notes": ["A Bader charge is not an oxidation state: in a salt it's usually smaller, and in an alloy it also counts how the atoms share the space.", "Our own script averages the atoms' charges, and gives any maximum of the density on a bond between two like atoms of a non-metal or metalloid to those atoms.", "The remaining notes are on the crystal's structure and ground state.", "The gap in r²SCAN+rVV10 is typically 20 to 30% too narrow, by our tests."], "structure": {"cell": {"a": 15.345, "b": 8.126, "c": 6.88, "beta": 109.58}, "sites": [["K", "4i", 0.0879, 0, 0.4009], ["K", "4i", 0.3945, 0, 0.5144], ["K", "8j", 0.0946, 0.2132, 0.8826], ["O", "2a", 0, 0, 0], ["O", "4h", 0, 0.2585, 0.5], ["Br", "4i", 0.2747, 0, 0.8353]], "relaxed_in": "r²SCAN+rVV10", "starting_structure": "a calculated one from the Alexandria database"}, "values": {"mean_charges_e": {"K": 0.78, "O": -1.5, "Br": -0.86}, "mean_basin_volumes_Å3": {"K": 23.3, "O": 23.8, "Br": 50.4}}, "ground_state": {"method": "r²SCAN+rVV10", "program": "our DFT code", "energy_above_hull_meV_per_atom": 53, "magnetic_order": "none"}, "notes_on_the_results": {"notes": ["The basins leave out 11% of the cell, where the density is under 0.001 electrons per bohr³."]}, "run_times": {"this_property": ["Our DFT code, r²SCAN+rVV10 single point with Bader charges (13 atoms, 120 k-points): 17 s on 16 vCPUs (Intel Xeon)."]}}